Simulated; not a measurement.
{"formula": "TlBCl4", "space_group": "P-42_1c", "property": "spin–orbit splittings at the band edges", "method": {"name": "r²SCAN with spin–orbit coupling", "program": "dft", "known_error": "In our tests on 11 semiconductors with no atom heavier than tellurium, r²SCAN's split-off energies were typically 5% under the measured ones (in Carrier and Wei, arXiv:cond-mat/0403409), while its gaps are usually too narrow, and its spin splittings have had only one test against measurement (Sakano et al., arXiv:1205.3005)."}, "notes": ["The bands, and so the gap, were made self-consistent with spin–orbit coupling, with no atom moved.", "The ground state's gap with the coupling is from another run, whose band edges were sought in another way.", "Coordinates of k are in the reciprocal axes of the conventional cell.", "The remaining notes are on the crystal's structure and ground state.", "Without spin–orbit coupling, the gap in r²SCAN+rVV10 of a halide of Tl or Pb is typically about 10% too narrow.", "With spin–orbit coupling a gap in r²SCAN+rVV10 is usually too narrow, so it needn't be nearer the real one than the gap without."], "caution": "The crystal's structure or ground state is in some doubt; see the notes after the results.", "values": {"r²SCAN_gap_without_the_coupling_eV": 5.12, "r²SCAN_gap_with_the_coupling_eV": 4.59, "valence_top_at": "near k = (0.42, 0, 0.5)", "conduction_bottom_at": "near k = (0.21, 0, 0)", "valence_spin_splitting_meV": 11, "conduction_spin_splitting_meV": 150}, "structure": {"cell": {"a": 6.261, "c": 8.007}, "sites": [["Tl", "2a", 0, 0, 0], ["B", "2b", 0, 0, 0.5], ["Cl", "8e", 0.081, 0.2287, 0.366]], "relaxed_in": "r²SCAN+rVV10", "starting_structure": "a calculated one, made by putting other elements into a structure from the Materials Project or the Crystallography Open Database and relaxing it with the learned potential PET-OMat"}, "ground_state": {"method": "r²SCAN+rVV10", "program": "dft", "energy_above_hull_meV_per_atom": 11, "magnetic_order": "none"}, "notes_on_the_results": {"notes": ["Without the coupling, neither edge is a threefold level that lies clear of the other bands, so no split-off energy is given.", "Spins at the valence edge: the band's two branches lie 11 meV apart. The edge lies 0.084 Å⁻¹ from R, where time reversal makes them meet, and 23 meV higher than the band there. That is more than the splitting, so the edge has been moved by something else, and no linear coefficient describes it.", "Spins at the conduction edge: the band's two branches lie 146 meV apart. The edge is a valley away from the k-points at which time reversal makes them meet, so it has no linear coefficient. Of such points the band comes nearest to the edge at Γ, 55 meV higher, near which its branches part by 2αk, with α of 0.37 eV Å across [0 0 1] and next to nothing along it.", "The remaining notes are on the crystal's structure and ground state.", "The crystal lies 11 meV per atom above another structure of this formula, one built by analogy with a form of TlAlBr₄, in space group P2/c."]}, "run_times": {"this_property": ["r²SCAN single point, 2 runs (12 atoms): 10 s (36 k-points) and 14 s (150 k-points) on 4 vCPUs (Intel Xeon).", "r²SCAN single point with band energies (12 atoms, 36 k-points, bands at 66 k-points): 11 s on 16 vCPUs (Intel Xeon).", "r²SCAN single point with band energies, 3 runs (12 atoms, 36 k-points): from 26 s (bands at 18 k-points) to 31 s (bands at 48 k-points) on 4 vCPUs (Intel Xeon), summing to 86 s.", "r²SCAN+SOC single point with band energies (12 atoms, 36 k-points, with a search for the band edges over many further k-points): 44 s on 16 vCPUs (Intel Xeon).", "Together these used 22 vCPU-minutes."]}}